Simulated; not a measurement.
{"formula": "ZrTi2Cu", "space_group": "P4/mmm", "property": "optical response and colour of a metal", "method": {"name": "r²SCAN", "program": "dft", "known_error": "In our tests on 21 metals, its reflectance near 633 nm missed the measured one by 4 percentage points in the median, but by 19 to 28 in copper, TiN and AuAl₂, and in an earlier test by 38 in VN."}, "notes": ["The spectrum is that of independent particles, without local fields or spin–orbit coupling. The free electrons' damping isn't calculated, but taken as 0.1 eV. The transitions between bands are smeared by 0.1 eV, and their lifetimes, which would smooth peaks and dips, are left out.", "A reflectance is a flat surface's at normal incidence, and the colour is that of its mirror reflection in daylight. They and ε are means over polarisations. The film is free-standing and has that mean ε, and the sunlight is AM1.5G. The sphere is far smaller than the wavelength, and a value for a range is a mean over photon energy.", "r²SCAN puts the filled d bands of Cu too high, so any transitions from them begin too low, in a true metal by some tenths of an eV.", "The lowest plasmon is taken as the first energy at which ε₁ rises through zero with an ε₂ under 2, or under 5 if that zero is sharp. The strongest peak of energy loss can lie far higher. Over 8 eV ε₁ often grazes zero, so the plasmon can be many eV wide, and another zero could have counted. Its energy hasn't been tested against measurement."], "values": {"unscreened_plasma_energy_of_free_electrons_eV": 2.98, "least_unscreened_plasma_energy_over_polarisations_eV": 2.31, "polarisation_of_plasmon_and_onset": "across c", "lowest_plasmon_eV": 15.83, "interband_onset_eV": null, "reflectance_percent": {"450 nm": 56, "550 nm": 59, "633 nm": 58, "650 nm": 59}, "permittivity_at_633_nm": {"ε1": -3.6, "ε2": 21}, "interband_ε2": {"0.5 eV": 86, "0.75 eV": 77, "1 eV": 53, "1.25 eV": 38, "1.5 eV": 28, "2 eV": 21, "3 eV": 12, "5 eV": 9.7}, "plasmonic_quality_−ε1/ε2_at_633_nm": 0.17, "colour_CIELAB": {"L*": 81, "a*": -1, "b*": 2, "C*": 2}, "sunlight_absorbed_by_an_opaque_piece_percent": 37, "daylight_through_a_10_nm_film_percent": 21, "width_of_hyperbolic_range_eV": 0.0, "absorption_of_a_small_sphere_in_water_um2_per_um3": {"400 to 700 nm": 16, "700 to 1350 nm": 4.3}, "mean_interband_ε2_from_800_to_2500_nm": 54}, "structure": {"cell": {"a": 3.034, "c": 7.468}, "sites": [["Zr", "1a", 0, 0, 0], ["Ti", "2h", 0.5, 0.5, 0.2852], ["Cu", "1b", 0, 0, 0.5]], "relaxed_in": "r²SCAN", "starting_structure": "a calculated one from the Alexandria database"}, "ground_state": {"method": "r²SCAN", "program": "dft", "energy_above_hull_meV_per_atom": 89, "magnetic_order": "none"}, "notes_on_the_results": {"notes": ["The free electrons' plasma energy is 2.98 eV (3.3 across c and 2.3 along c). The plasmon is given for light polarised across c, where the crystal conducts best. That polarisation's ε₁ first rises through zero at 0.55 eV, but with an ε₂ of 79 that is too damped to count as a plasmon. The lowest zero that is sharp, or has little loss, is the plasmon at 15.83 eV.", "Up to 8 eV, the mean ε₂ of the transitions between bands has a local peak of 13 at 4.2 eV. For light polarised across c, the ε₂ of the transitions between bands is already over 1 at 0.3 eV, the lowest energy that is looked at, so no onset is given. A clear window, in which it stays under 1 just above the plasmon, is looked for only where the plasmon lies under 5 eV.", "Between 0.5 and 5 eV, a small sphere of it in water absorbs with its most prominent peak at 3.20 eV, where its cross-section for each volume is 35 μm² per μm³ and ε is −2.4 + 9.5i for the polarisation that absorbs most. By 5 eV that cross-section has risen further, to 55. The sphere's plasmon needs ε₁ near −3.5 and a small ε₂.", "From 3.66 eV to 3.98 eV, ε₁ is negative for one polarisation and positive for another, and that is the widest of several such stretches. But to count as hyperbolic it has to be larger in size than ε₂ in both, and no such range is 0.05 eV wide. Within that stretch it comes nearest at 3.73 eV, where ε is 0.43 + 13i across c and −0.36 + 11i along c."]}, "run_times": {"this_property": ["r²SCAN single point with independent-particle optics (4 atoms, 784 k-points, 196-point k-mesh for the optics, 66 bands, k·p interpolation between the k-points): 21 s on 4 vCPUs (AMD EPYC)."]}}